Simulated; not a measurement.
{"formula": "Yb4Si2O7S3", "space_group": "I4_1/amd", "property": "magnetic ground state among collinear orders", "method": {"name": "r²SCAN", "program": "dft", "known_error": "On compounds of Ce, Yb and the actinides in our tests, it told rightly whether a magnet has a net moment or is an antiferromagnet in 29 of 41, and gave moments to 30 of 43 that have no magnetic order. Its competing phases and elements may have used any of our builds. Put on one zero, their energies agreed within 0.13 meV per atom in nine of ten, but about one magnetic run in fifty ended in another state."}, "notes": ["The moments are spins alone, and a site's is that within a sphere whose radius is about 0.4 of its atom's shortest bond.", "A label such as Yb1 counts that element's sites, in the structure's order.", "The values with spin–orbit coupling rest on a further run, with no atom moved and the spins started along c. All the others leave it out.", "r²SCAN binds trivalent Yb too weakly, by about 0.6 eV for each Yb atom beyond its usual error, and divalent YbCl₂ by 0.4, in our tests against measurement. It also puts Yb's filled 4f levels too high, which narrows the gap of a compound of divalent Yb or closes it.", "r²SCAN can give a metal moments that are too large, or that the real one lacks, and can choose the wrong order."], "caution": "Some of these results are doubtful; see the notes after them.", "values": {"magnetic_order": "ferromagnetic", "kind_of_order_is_decided_in_this_method": false, "net_moment_μB_per_formula_unit": 4.0, "magnetisation_T": 0.2, "site_moments_μB": {"Yb1": 0.77, "Yb2": 0.72, "S1": 0.68, "S2": 0.35, "S3": 0.11}, "spin_polarisation_at_fermi_level_percent": -100, "whole_band_gap_of_the_insulating_spin_eV": 4.1, "with_spin_orbit": {"sizes_of_spin_moments_μB": {"Yb": 0.62, "S": {"from": 0.1, "to": 0.72}}, "net_spin_moment_μB_per_formula_unit": 3.49}, "without_it_on_the_same_k_points": {"sizes_of_spin_moments_μB": {"Yb": 0.74, "S": {"from": 0.11, "to": 0.68}}, "net_spin_moment_μB_per_formula_unit": 4.0}, "list_of_orders": [{"order": "spins opposed in 1/4 of the Yb1–Yb2 pairs at 3.68 Å, none of the Yb1–Yb1 pairs at 4.11 Å, 1/4 of the Yb1–Yb2 pairs at 5.45 Å, half of the Yb2–Yb2 pairs at 5.57 Å and none of the Yb1–Yb1 pairs at 5.81 Å", "energy_meV_per_magnetic_atom": -2.7}, {"order": "parallel spins with other moments on S", "energy_meV_per_magnetic_atom": -2.0}, {"order": "spins opposed in 1/4 of the Yb1–Yb2 pairs at 3.68 Å, half of the Yb1–Yb1 pairs at 4.11 Å, 1/4 of the Yb1–Yb2 pairs at 5.45 Å, none of the Yb2–Yb2 pairs at 5.57 Å and half of the Yb1–Yb1 pairs at 5.81 Å", "energy_meV_per_magnetic_atom": -2.0}, {"order": "parallel spins", "energy_meV_per_magnetic_atom": 0}]}, "structure": {"origin_choice": 2, "cell": {"a": 11.652, "c": 13.495}, "sites": [["Yb", "16g", 0.1762, 0.4262, 0.875], ["Yb", "16h", 0, 0.0112, 0.3389], ["Si", "16h", 0, 0.125, 0.0964], ["O", "8e", 0, 0.25, 0.151], ["O", "16h", 0, 0.0163, 0.1717], ["O", "32i", 0.1208, 0.1134, 0.0375], ["S", "4a", 0, 0.75, 0.125], ["S", "4b", 0, 0.25, 0.375], ["S", "16f", 0.3549, 0, 0]], "relaxed_in": "r²SCAN", "starting_structure": "a measured one from the Crystallography Open Database"}, "ground_state": {"method": "r²SCAN", "program": "dft", "energy_above_hull_meV_per_atom": 60}, "notes_on_the_results": {"notes": ["By their coarse meshes of k-points, the list's energies can be several meV off.", "The polarisation is averaged over about 0.1 eV, and is negative since it favours the minority spin.", "The magnetic order is undecided, since the lowest states are too close to rank with confidence. One of them has a net moment of 3.0 μB per formula unit, and the values are for another. The pairs that S bridges at over 140° are Yb–S–Yb at 5.45 to 6.30 Å (142 to 180°).", "This is the lowest state found from 80 collinear starts. The list's distances and energies, per Yb, are from rougher runs with fewer k-points, on the structure relaxed from parallel spins. With the two compared states relaxed and with the full k-points, the best other state lies 2.5 meV per Yb higher. The list leaves out further states, from −1.2 up.", "It is a half-metal, with its gap in the majority spin.", "With an open 4f shell on Yb, the crystal may really have a gap: in our tests r²SCAN left none in NaYbS₂, to which HSE06 gave 2.2 eV.", "Spin–orbit coupling takes the ground state's density of states at the Fermi level from 0.90 to 1.30 per eV per atom. So large a change may come from a sharp peak, and is then unreliable."]}}